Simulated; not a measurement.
{"property": "XPS core-level shifts at a defect", "host": "diamond", "formula": "C", "space_group": "Fd-3m", "defect": "Ge on a site of C next to O on a site of C", "symbol": "Ge_C–O_C(+2)", "charge": 2, "series": ["Core-level shifts of Ge in diamond", "Core-level shifts of O in diamond"], "method": "Every value is calculated by DFT, and not measured, in the plane-wave PAW program VASP 6.6.1. The cell has 216 sites, on a lattice from r²SCAN in our DFT code, with one mean-value k-point, a cutoff of 410 eV, a finer grid for the density than usual and the PAW files C, Ge_d_GW and O. The start is the lowest state of this charge in an earlier search of many sites, shapes and spins, in r²SCAN and HSE06. Its relaxation is in the meta-GGA r²SCAN, as a closed shell. That state's bonds, charges and core levels are used to choose at most three atoms, within 5.5 Å of the defect. On that structure, r²SCAN, the screened hybrid HSE06 and the GGA PBEsol give each one's binding energy as the difference of two total energies (ΔSCF), without and with a whole core hole. Its electron leaves the cell, the valence electrons relax, and the atoms and the other core electrons are held. The hole has no spin, and there is no spin–orbit coupling. Such an energy holds a constant of the PAW file, so only its shift is given, from a reference in the same supercell. Our own code aligns each cell with the perfect one by its far atoms' core levels, and takes out the potential of a charged defect's images, as Kumagai and Oba's point charges (Phys. Rev. B 89, 195205) in the crystal's calculated static permittivity. The warm-ups start from neutral atoms' density, which in a charged cell draws a harmless warning from VASP's mixer (BRMIX).", "definitions": "A positive shift is to a higher binding energy. It's that between two peaks of one sample, with one Fermi level, in the limit of few defects. A defect that moves the Fermi level also moves all the peaks together, which isn't counted. A charged defect's own potential is counted, with no screening by free carriers or by a nearby defect of the other sign. The initial-state part is from the Kohn–Sham core level in the ground state, and the screening part is the rest, which is negative where the electrons screen the hole better than at the reference. The final state is the one that an SCF with a closed shell reached, and there are no satellites, widths or intensities. Few atoms lie beside a dilute defect, so a shift doesn't show that its peak could be seen. A small v is a vacancy.", "lab_check": "This method missed its lab check, whose mark was a mean miss of 25%. On 36 shifts of a host's atom with one or two known bonds changed, r²SCAN's mean miss was 0.63 eV, or 56% of the measured shifts' mean size (59% in HSE06 and 52% in PBEsol). Of the 34 that were measured at 0.3 eV or more, it gave 33 the right sign and 1 almost no shift, but it gave the smaller shift of Si–H in silicon the wrong sign. All are lines of O, C, Si, Ge or As, so no metal's line was checked, and none was measured at a lone defect in a bulk crystal. They are of the same bond at a surface, at an interface or in a film, where its strain, screening and charge differ. Our shift was too large in 13 of the 14 where our defect was charged (mostly O–H), and too small in 15 of the 22 where it was neutral. On 6 shifts between two forms of a guest, mostly in heavily doped or implanted samples, r²SCAN's mean miss was 2.55 eV (89%), with every sign right. Most of that miss is from two shifts in SiO₂ between forms of opposite charge, which it made about 2.5 times too large.", "known_error": "In our tests in r²SCAN, a cell about twice as large moved 35 shifts at 16 charged defects by a mean 0.02 eV (1.5% of their mean size) and at most 0.08, and 12 shifts at 6 neutral ones by a mean 0.04 eV (6%) and at most 0.15, at a deep defect in silicon. A cutoff of 600 eV with harder PAW files for the light elements moved 20 shifts by a mean 0.01 eV (0.7%). Like atoms' core levels in the perfect cells differ by up to 0.04 eV, and mostly by under 0.01, so a shift of under 0.1 eV means little. Searching 61 defects again, with three times the random moves, found a lower state at 7 of their 183 stable charges (4%).", "notes": ["With one k-point, atoms that should be alike beside a deep defect in silicon can differ in their places and shifts, and the most shifted of them is the one given. This host has shown the same error."], "lines": [{"line": "Ge 2p", "atom": "Ge1", "which": "the defect's own Ge", "neighbours_in_r²SCAN": "3 C at 1.76 Å and 1 O at 1.82 Å", "against": "the line of Ge_C(0) in the same crystal", "shift_eV": {"r²SCAN": 3.01, "HSE06": 3.09, "PBEsol": 2.94}, "agreement_between_methods": "The three methods agree on the sign. They span 0.15 eV, or 5% of their mean size.", "parts_in_r²SCAN_eV": {"initial_state": 2.83, "screening": 0.18}, "alignment_and_images_included_in_r²SCAN_eV": 1.24, "reference_sites_in_r²SCAN": [{"neighbours": "4 C at 1.77 Å"}]}, {"line": "O 1s", "atom": "O2", "which": "the defect's own O", "neighbours_in_r²SCAN": "3 C at 1.63 to 1.64 Å and 1 Ge at 1.82 Å", "against": "the line of O_i(0) in the same crystal", "note": "With the hole the far atoms feel only part of the charge that they do of a hole in the perfect crystal (56% in r²SCAN). So some charge may have fallen towards that hole, or another final state may lie close by, and this shift is less sure.", "shift_eV": {"r²SCAN": 4.41, "HSE06": 4.67}, "no_value": {"PBEsol": "With the core hole, the far atoms feel about half of the usual charge or less, by a rough test of ours. So unless a filled defect level is only polarised, the valence band may have given the defect much of an electron, leaving a hole spread over the cell, whose energy this cell can't give."}, "agreement_between_methods": "The two methods agree on the sign. They span 0.26 eV, or 6% of their mean size.", "parts_in_r²SCAN_eV": {"initial_state": 6.38, "screening": -1.97}, "alignment_and_images_included_in_r²SCAN_eV": 1.24, "reference_sites_in_r²SCAN": [{"neighbours": "2 C at 1.27 Å"}]}, {"line": "C 1s", "atom": "C5", "which": "the C whose bonds the defect changes most, or one of several such, which is on or near a site of its own, 1.6 Å from the nearest part of the defect", "neighbours_in_r²SCAN": "3 C at 1.50 to 1.53 Å and 1 O at 1.64 Å", "against": "the line of C in the perfect crystal", "no_value": {"r²SCAN": "With the core hole, the far atoms feel about half of the usual charge or less, by a rough test of ours. So unless a filled defect level is only polarised, the valence band may have given the defect much of an electron, leaving a hole spread over the cell, whose energy this cell can't give."}}], "structure_in_r²SCAN": {"shape": "One Ge lies on a 4-fold site of C, with 3 C at 1.76 Å and 1 O at 1.82 Å. One O lies on a 4-fold site of C, with 3 C at 1.63 to 1.64 Å and 1 Ge at 1.82 Å. Those two atoms are 1.82 Å apart.", "largest_force_eV_per_Å": 0.02, "triplet_above_the_closed_shell_at_this_structure_and_k_point_eV": 1.86, "nearest_and_most_shifted_atoms": {"columns": "atom, x, y and z (Å from the defect's middle), and initial-state shift (eV; C 1s, Ge 2p and O 1s) from its own site in the perfect crystal, or for one of the defect's own atoms from its reference", "rows": ["Ge1 0.522 0.525 0.525 +2.83", "O2 -0.522 -0.525 -0.525 +6.38", "C3 0.561 -1.389 -1.389 +3.86", "C4 -1.392 0.565 -1.389 +3.88", "C5 -1.392 -1.389 0.565 +3.88", "C6 1.500 -0.561 1.502 +0.77", "C7 1.500 1.503 -0.561 +0.77", "C8 -0.565 1.503 1.503 +0.78", "C9 -0.401 -2.204 -2.204 +1.77", "C10 -2.207 -0.398 -2.204 +1.78", "C11 -2.207 -2.203 -0.399 +1.78", "C12 0.467 2.305 2.305 +1.42", "C13 2.302 0.469 2.305 +1.42", "C14 2.302 2.305 0.469 +1.42", "C15 1.387 -0.392 -2.197 +1.94", "C16 1.387 -2.197 -0.392 +1.94", "C17 -0.395 1.390 -2.197 +1.94", "C18 -0.395 -2.197 1.389 +1.94", "C19 -2.199 1.389 -0.392 +1.95", "C20 -2.200 -0.391 1.389 +1.95"]}, "references": {"Ge_C(0)": "One Ge lies on a 4-fold site of C, with 4 C at 1.77 Å.", "O_i(0)": "One O lies 0.88 Å from a 4-fold site of C, with 2 C at 1.27 Å. Of the host's other atoms, these have drawn apart: C–C from 1.54 to 2.38 Å."}, "primitive_cell_Å": ["0.0000 1.7799 -1.7799", "-1.7799 -1.7799 0.0000", "0.0000 1.7799 1.7799"], "supercell_matrix": [[-3, 0, 3], [-3, 0, -3], [-3, -6, -3]], "nearest_image_Å": 10.7}, "run_times": ["r²SCAN relaxation in VASP, with core levels and a triplet's single point, 3 runs (216 to 217 atoms): 306 to 473 s each on 16 vCPUs (AMD EPYC).", "r²SCAN relaxation of the perfect cell in VASP, with core levels (216 atoms): 132 s on 16 vCPUs (AMD EPYC).", "r²SCAN single point in VASP, and its Bader charges in critic2 (216 atoms): 308 s on 16 vCPUs (AMD EPYC).", "r²SCAN single points without a core hole and with each, in VASP, from a semilocal warm-up, 4 runs (216 to 217 atoms): 161 to 491 s each on 16 vCPUs (AMD EPYC, Intel Xeon).", "HSE06 single point without a core hole, in VASP, from a semilocal warm-up, 4 runs (216 to 217 atoms): 305 to 407 s each on 16 vCPUs (AMD EPYC, Intel Xeon).", "HSE06 single point with a core hole, in VASP, from a semilocal warm-up, 5 runs (216 to 217 atoms): 253 to 523 s each on 16 vCPUs (AMD EPYC, Intel Xeon).", "PBEsol single points without a core hole and with each, in VASP, from a semilocal warm-up, 4 runs (216 to 217 atoms): 110 to 365 s each on 16 vCPUs (AMD EPYC, Intel Xeon).", "PBEsol single point without a core hole, in VASP, from a semilocal warm-up (216 atoms): 38 s on 16 vCPUs (Intel Xeon)."]}